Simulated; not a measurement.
{"formula": "Gd4Ru6O19", "space_group": "I23", "property": "Mössbauer parameters", "of": {"nucleus": "99Ru"}, "method": {"name": "r²SCAN", "program": "dft", "known_error": "In our tests its isomer shifts missed 11 measured ones by 0.06 mm/s on average, of a range of 1.9."}, "notes": ["The parameters are for atoms at rest. Velocities are for the γ ray of 89.4 keV. The coupling is eQVzz, for the excited level's tabulated quadrupole moment Q of +231 mb (Stone, IAEA, INDC(NDS)-0833, 2021).", "The hyperfine field rests on the calculated magnetic order, leaves out its orbital and dipolar parts, which can be as large, and isn't given as a value. In our tests on two oxides, with parallel spins, it was 0.9 and 2.9 times the measured one.", "The isomer shift is against Ru metal, from the density at the nucleus by a straight line that is fitted to the measured shifts of 11 sites. Four of those are complex ions, which we calculated in salts of our own choice. We haven't compared this nucleus's calculated couplings with measured ones.", "Spin–orbit coupling is left out, which can move the gradients at and beside Gd. In our tests it moved some heavy elements' by next to nothing, and Bi's in Bi₂Se₃ by over half.", "The gradients are those of the magnetic state, whose order, uneven filling of the orbitals or slight distortion can give a site a gradient or an asymmetry that the structure's symmetry forbids.", "The gradient at Ru depends on how its open d shell is filled, which spin–orbit coupling, left out here, can change. In our tests on four salts of Fe with nearly degenerate d orbitals, the splittings were mostly 1.6 to 3 times too large.", "The remaining notes are on the crystal's structure and ground state.", "Without a U, r²SCAN can turn an insulating oxide or halide with moments into a metal.", "r²SCAN can give a metal moments that are too large, or that the real one lacks, and can choose the wrong order."], "caution": "The crystal's structure or ground state is in some doubt; see the notes after the results.", "values": {"sites": {"Ru": {"isomer_shift_mm_per_s": -0.04, "quadrupole_coupling_mm_per_s": -0.92, "Vzz_1e21_V_per_m2": -11.9, "asymmetry": 0.35, "Vzz_axis": "along ⟨100⟩ (towards a neighbouring O)", "contact_hyperfine_field_T": null}}}, "structure": {"cell": {"a": 8.782}, "sites": [["Gd", "8c", 0.1578, 0.1578, 0.1578], ["Ru", "12e", 0.3627, 0.5, 0], ["O", "2a", 0, 0, 0], ["O", "12d", 0.3202, 0, 0], ["O", "24f", -0.0398, 0.3367, 0.2823]], "relaxed_in": "r²SCAN", "starting_structure": "a guess, made by putting other elements into another crystal's structure, and relaxing or resizing it with learned potentials"}, "ground_state": {"method": "r²SCAN", "program": "dft", "energy_above_hull_meV_per_atom": 80, "magnetic_order": "ferromagnetic", "kind_of_order_is_decided_in_this_method": false}, "notes_on_the_results": {"notes": ["At Ru the calculation gives a contact hyperfine field of −22.2 T, counted as positive along the crystal's net spin moment.", "By Löwdin's projections, Ru's d orbitals hold 6.18 electrons, and dxy + dx²−y² − (dxz + dyz)/2 − dz² is −0.22, with z along the axis of Vzz. These counts move charge from anions to cations, so they compare only between sites with like neighbours, and to about 0.03 electron. A positive imbalance makes Vzz more positive, but uneven p orbitals, which aren't counted, often outweigh it.", "The remaining notes are on the crystal's structure and ground state.", "The crystal's relaxation moved far from the starting structure.", "The magnetic order is undecided, since the lowest states are too close to rank with confidence.", "The ground state leaves out spin–orbit coupling, which is strong on Ru, and can change or remove the moments, and with them the order and any gap."]}, "run_times": {"this_property": ["r²SCAN single point with electric field gradients, 2 runs (29 atoms, spin-polarised): 3.2 min (180 k-points) and 4.9 min (288 k-points) on 16 vCPUs (AMD EPYC).", "r²SCAN single point (29 atoms, 256 k-points, spin-polarised): 4.7 min on 16 vCPUs (AMD EPYC).", "Together these used 3.4 vCPU-hours."]}}